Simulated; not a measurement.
{"material": "amorphous Zr₉₂Hf₈ oxide", "family": "amorphous high-κ oxides", "design": {"base": "Zr", "second": "Hf", "second_percent": 8, "third": null, "third_percent": 0, "fourth": null, "fourth_percent": 0, "nitrogen": 0}, "nominal_atomic_percent": {"Hf": 2.67, "O": 66.67, "Zr": 30.67}, "method": "One cell of this glass, which learned potentials quenched from the melt and DFT then relaxed. One cell's values scatter about the glass's. Springs kept the hot anions from pairing. So fast a quench leaves more disorder than a real glass has, and the composition may really crystallise or unmix. VASP then calculated the cells in r²SCAN+rVV10 at one k-point, without spin. A cell counts as relaxed if no force is over 0.15 eV/Å. A learned potential proposes how the ions follow a strain or a field, and directions in which it slides are pinned. That can leave one cell's modulus a fifth too high. The moduli are Voigt's averages, an upper bound. Neighbours are counted within 1.32 times the cation's usual distance to its three nearest anions, and their means are over the cations. The mean bond length averages each kind of bond's median. The formation energy is from the elements' crystals and molecules, whose runs had their own cutoff and k-meshes, with no correction. The electrons' responses are plain r²SCAN's. The spectrum is of independent electrons on a finer mesh, with the empty bands raised by HSE06's shift. Tauc's line is fitted where α is 30,000 to 200,000 per cm, and no gap is given where it ends well below the cells' lowest transitions. The index is at 633 nm, from ε∞ in a finite field, with that spectrum's dispersion.", "check_against_measurements": {"summary": "Against measurements on dense films and bulk glasses of oxides and oxynitrides, this method's mean error, and its root-mean-square error in a change, were: density 1% low and 5% (45 cases); Young's modulus 18% low and 21% (29 cases); index 1% high and 3% (34 cases); dielectric constant κ 3% low and 37% (76 cases); Tauc gap 13% low and 23% (31 cases, and 1 with no value). Over amorphous materials of all sorts, they were 1% high and 2% for 50 bond lengths, and 1% high and 13% for 53 coordination numbers. No formation energy or thermal conductivity was compared.", "properties": {"density": {"bar": "met", "least_change_taken_as_resolved": "12%"}, "Young's modulus": {"bar": "missed, with an error in a change of 21% (23% among films), against a bar of 11% and 64% for predicting no change", "least_change_taken_as_resolved": "26%"}, "refractive index": {"bar": "missed, with an error in a change of 4.1% among films, against a bar of 3.5% and 19% for predicting no change", "least_change_taken_as_resolved": "7%"}, "dielectric constant κ": {"bar": "missed, with an error in a change of 37% (45% among films), against a bar of 15% and 90% for predicting no change", "least_change_taken_as_resolved": "57%"}, "Tauc gap": {"bar": "missed, with an error in a change of 23%, against a bar of 9% and 39% for predicting no change", "least_change_taken_as_resolved": "26%"}, "mean bond length": {"bar": "missed, with an error in a change of 2.7% among films, against a bar of 2% and 22% for predicting no change", "least_change_taken_as_resolved": "4%"}, "mean coordination number": {"bar": "missed, with an error in a change of 13% (15% among films), against a bar of 10% and 69% for predicting no change", "least_change_taken_as_resolved": "17%"}}}, "known_limit": "In the comparison with measurements, five of nine films with much La or Zr had a calculated κ of 1.6 to 1.8 times the measured one, though two of LaLuO₃ had a third too little. So a rise in κ that comes from adding either may not be real.", "atoms_in_the_cell": {"Hf": 3, "O": 68, "Zr": 31}, "density_g_per_cm3": 5.789, "youngs_modulus_gpa": 169.314, "mean_coordination": 6.559, "mean_bond_length_angstrom": 2.143, "formation_energy_ev_per_atom": -3.665, "static_dielectric_constant": 21.016, "refractive_index": 2.176, "tauc_gap_ev": 5.11, "bulk_modulus_gpa": 149.681, "shear_modulus_gpa": 64.551, "electronic_dielectric_constant": 4.574, "hse06_gap_between_levels_at_gamma_ev": 4.873, "failures": [], "structure_from_the_learned_potential": {"cubic_cell_side_angstrom": 10.852, "positions_angstrom": {"Hf": [[4.632, 5.473, 4.264], [4.073, 2.097, 6.634], [1.038, 10.817, 7.07]], "O": [[2.888, 8.292, 9.467], [5.27, 0.331, 2.363], [3.751, 9.431, 4.192], [0.015, 6.581, 9.731], [7.045, 8.66, 1.786], [2.517, 6.064, 8.147], [9.216, 3.076, 1.588], [4.915, 0.279, 7.323], [7.29, 0.625, 0.945], [4.279, 2.181, 0.671], [9.701, 10.716, 7.48], [9.095, 3.637, 9.626], [7.356, 6.452, 10.662], [2.814, 2.884, 3.221], [0.222, 10.019, 5.398], [2.817, 9.137, 1.999], [2.792, 3.572, 6.166], [0.663, 5.404, 2.459], [4.708, 5.963, 6.115], [7.735, 5.738, 2.786], [5.591, 6.953, 3.335], [1.38, 3.191, 0.771], [8.823, 4.151, 4.703], [2.719, 9.568, 7.207], [8.693, 1.117, 9.236], [8.256, 6.499, 8.042], [10.849, 2.929, 3.385], [9.89, 0.768, 0.532], [3.717, 2.534, 8.646], [7.181, 4.83, 6.506], [6.326, 1.856, 9.702], [0.826, 4.547, 5.168], [10.042, 4.318, 7.34], [0.252, 6.526, 6.632], [0.064, 1.779, 6.227], [8.805, 9.598, 3.854], [8.424, 1.963, 6.744], [4.846, 9.403, 0.449], [8.595, 8.946, 10.057], [4.948, 6.947, 0.771], [7.237, 10.518, 6.222], [1.079, 3.351, 8.722], [2.835, 5.829, 3.577], [5.644, 3.649, 4.283], [3.522, 0.132, 9.763], [6.011, 2.555, 7.124], [6.258, 10.173, 9.328], [3.543, 4.479, 10.598], [0.68, 8.03, 2.938], [5.404, 7.678, 9.078], [6.668, 3.831, 0.413], [1.907, 7.942, 5.365], [5.253, 8.539, 6.772], [1.132, 0.6, 3.341], [4.641, 4.476, 2.21], [0.469, 9.175, 8.376], [7.49, 7.222, 5.611], [1.76, 0.693, 0.623], [7.938, 1.324, 4.097], [5.302, 5.26, 8.809], [6.283, 9.36, 3.965], [9.667, 6.575, 4.262], [2.259, 6.434, 0.626], [2.466, 0.992, 5.968], [4.85, 1.304, 4.815], [0.731, 0.955, 8.937], [9.576, 5.895, 0.987], [0.452, 9.063, 0.211]], "Zr": [[6.756, 8.396, 10.58], [9.054, 5.726, 6.165], [1.674, 9.515, 3.883], [6.316, 5.57, 1.404], [2.379, 9.681, 0.17], [0.357, 7.05, 0.897], [4.649, 2.315, 2.955], [9.156, 0.14, 5.55], [6.984, 0.844, 7.899], [0.314, 1.694, 1.782], [9.111, 5.713, 9.726], [8.221, 2.262, 0.065], [1.382, 2.522, 4.784], [4.812, 8.741, 2.461], [3.794, 6.426, 9.892], [10.006, 10.218, 9.683], [5.159, 10.086, 5.488], [5.327, 0.53, 0.177], [6.172, 6.609, 7.281], [5.163, 3.536, 9.738], [2.567, 4.666, 1.7], [2.221, 2.11, 10.004], [1.611, 7.824, 7.535], [10.034, 2.388, 8.108], [7.271, 3.133, 5.463], [7.409, 10.717, 2.826], [9.616, 4.626, 2.802], [0.945, 6.484, 4.387], [7.818, 7.66, 3.749], [4.411, 9.451, 8.48], [1.305, 4.682, 7.226]]}}, "structure_relaxed_by_dft": {"cubic_cell_side_angstrom": 10.849, "positions_angstrom": {"Hf": [[4.64, 5.463, 4.251], [4.072, 2.093, 6.626], [1.042, 10.827, 7.075]], "O": [[2.87, 8.292, 9.462], [5.265, 0.3, 2.346], [3.766, 9.421, 4.194], [0.042, 6.582, 9.714], [7.036, 8.676, 1.77], [2.52, 6.056, 8.146], [9.203, 3.088, 1.591], [4.915, 0.284, 7.318], [7.273, 0.65, 0.952], [4.262, 2.169, 0.67], [9.708, 10.74, 7.491], [9.09, 3.641, 9.629], [7.356, 6.437, 10.643], [2.825, 2.877, 3.236], [0.216, 10.031, 5.408], [2.814, 9.149, 2.006], [2.772, 3.565, 6.174], [0.67, 5.415, 2.441], [4.725, 5.942, 6.107], [7.722, 5.726, 2.775], [5.591, 6.949, 3.325], [1.384, 3.193, 0.787], [8.819, 4.157, 4.698], [2.714, 9.575, 7.213], [8.684, 1.118, 9.245], [8.26, 6.508, 8.032], [0.004, 2.95, 3.375], [9.866, 0.755, 0.553], [3.713, 2.525, 8.63], [7.193, 4.817, 6.519], [6.314, 1.847, 9.69], [0.809, 4.551, 5.163], [10.039, 4.323, 7.352], [0.254, 6.524, 6.628], [0.088, 1.8, 6.251], [8.811, 9.583, 3.844], [8.422, 1.956, 6.742], [4.813, 9.39, 0.418], [8.589, 8.932, 10.048], [4.953, 6.947, 0.762], [7.247, 10.494, 6.242], [1.077, 3.351, 8.74], [2.836, 5.827, 3.583], [5.643, 3.642, 4.291], [3.514, 0.146, 9.756], [6.006, 2.554, 7.117], [6.256, 10.166, 9.325], [3.541, 4.464, 10.593], [0.691, 8.039, 2.938], [5.389, 7.67, 9.076], [6.649, 3.81, 0.413], [1.892, 7.957, 5.369], [5.255, 8.537, 6.775], [1.116, 0.61, 3.358], [4.639, 4.47, 2.215], [0.452, 9.179, 8.367], [7.484, 7.203, 5.603], [1.741, 0.694, 0.628], [7.942, 1.312, 4.099], [5.304, 5.258, 8.801], [6.295, 9.349, 3.961], [9.665, 6.578, 4.247], [2.279, 6.436, 0.627], [2.48, 0.979, 5.949], [4.872, 1.296, 4.808], [0.734, 0.952, 8.942], [9.577, 5.918, 0.975], [0.457, 9.068, 0.211]], "Zr": [[6.742, 8.381, 10.563], [9.064, 5.726, 6.156], [1.685, 9.518, 3.894], [6.313, 5.563, 1.386], [2.386, 9.688, 0.17], [0.368, 7.061, 0.896], [4.655, 2.303, 2.946], [9.148, 0.126, 5.553], [6.982, 0.841, 7.908], [0.299, 1.689, 1.789], [9.123, 5.717, 9.711], [8.203, 2.274, 0.072], [1.371, 2.522, 4.782], [4.811, 8.749, 2.45], [3.775, 6.422, 9.88], [9.998, 10.215, 9.691], [5.174, 10.082, 5.486], [5.322, 0.522, 0.174], [6.176, 6.604, 7.28], [5.155, 3.53, 9.715], [2.563, 4.667, 1.701], [2.226, 2.117, 10.012], [1.596, 7.824, 7.55], [10.029, 2.383, 8.116], [7.272, 3.128, 5.465], [7.425, 10.701, 2.813], [9.617, 4.635, 2.803], [0.953, 6.487, 4.383], [7.809, 7.651, 3.745], [4.402, 9.451, 8.475], [1.3, 4.673, 7.232]]}}, "run_times": ["melt and quench on the learned potential PET-MAD-S 1.6 (with VASP's single points, to correct its pressure), 6 runs (99 to 102 atoms): 4,751 to 11,082 s each on 4 vCPUs (AMD EPYC).", "r²SCAN+rVV10 relaxation in VASP, 6 runs (99 to 102 atoms): 320 to 916 s each on 16 vCPUs (AMD EPYC).", "r²SCAN response to a field in VASP, 4 runs (99 to 102 atoms): 1,054 to 2,153 s each on 16 vCPUs (AMD EPYC, Intel Xeon).", "r²SCAN+rVV10 force constants in VASP, 4 runs (99 to 102 atoms): 506 to 771 s each on 16 vCPUs (AMD EPYC).", "r²SCAN+rVV10 elastic constants in VASP, with no result: 1,333 s on 16 vCPUs (Intel Xeon).", "HSE06 levels in VASP, 4 runs (99 to 102 atoms): 267 to 360 s each on 16 vCPUs (AMD EPYC, Intel Xeon).", "r²SCAN optical spectrum in VASP, 4 runs (99 to 102 atoms): 689 to 973 s each on 16 vCPUs (AMD EPYC, Intel Xeon).", "r²SCAN+rVV10 elastic constants in VASP, 5 runs (99 to 102 atoms): 815 to 4,651 s each on 16 vCPUs (AMD EPYC)."]}